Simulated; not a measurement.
{"formula": "Zr3Mn8Si", "space_group": "Cm", "property": "altermagnetism and spin splitting", "method": {"name": "r²SCAN", "program": "dft", "known_error": "Its classing of a given order agreed with a second analysis for all 137 antiferromagnets in our tests, so it is as sure as the calculated order and structure."}, "notes": ["The remaining notes are on the crystal's structure and ground state.", "A non-collinear magnetic order, of which none was calculated, may be lower.", "r²SCAN can give a metal moments that are too large, or that the real one lacks, and can choose the wrong order.", "r²SCAN's large moments on Mn made several metals' volumes over 5% too large in our tests."], "structure": {"cell": {"a": 8.808, "b": 5.219, "c": 8.109, "beta": 90.58}, "sites": [["Zr", "2a", 0, 0, 0], ["Zr", "2a", 0.0011, 0, 0.634], ["Zr", "2a", 0.3201, 0, 0.1569], ["Mn", "2a", 0.4856, 0, 0.8162], ["Mn", "2a", 0.6578, 0, 0.0685], ["Mn", "2a", 0.6614, 0, 0.5711], ["Mn", "2a", 0.833, 0, 0.3213], ["Mn", "4b", 0.0777, 0.2436, 0.3297], ["Mn", "4b", 0.2456, 0.2459, 0.819], ["Si", "2a", 0.3142, 0, 0.5162]], "relaxed_in": "r²SCAN", "starting_structure": "a calculated one from the Materials Project"}, "values": {"is_altermagnet": false, "largest_spin_moment_within_a_sphere_μB": 3.19}, "ground_state": {"method": "r²SCAN", "program": "dft", "energy_above_hull_meV_per_atom": 166, "magnetic_order": "antiferromagnetic"}, "notes_on_the_results": {"notes": ["In the calculated order, spins are opposed in all of the Mn1–Mn6 pairs at 2.47 Å and in all of the Mn3–Mn5 pairs at 2.48 Å. An element's sites are numbered as they come in the structure. The real crystal's pattern can be another.", "It isn't an altermagnet, since a translation takes one spin's atoms to the other's, which makes the two spins' bands the same at every k-point. None of the orders that were searched is one.", "The remaining notes are on the crystal's structure and ground state.", "The crystal's relaxation began in space group P3m1 with 12 atoms in the primitive cell, and didn't keep that symmetry."]}}